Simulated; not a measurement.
{"formula": "MoSeS", "space_group": "P-3m1", "property": "point defect", "of": {"defect": "Se on Mo's site"}, "method": {"name": "HSE06 supercell at one k-point, with the atoms held where r²SCAN+rVV10 left them after a search in PBEsol, and corrected for its size", "program": "VASP 6.6.1, with our DFT code for the band gap and the permittivities, and pydefect 0.10.1 for the correction", "known_error": "This sort of defect wasn't checked systematically, but donors' levels deeper than 0.1 eV were 0.3 eV from measured ones on average, and anion vacancies' 0.5 eV."}, "notes": ["Charges from +2 to −2 were calculated, in a supercell of 54 atoms whose images lie 9.7 Å apart. There, at one mean-value k-point, away from Γ, VASP relaxed 21 defect structures with PBEsol, and then, with r²SCAN+rVV10, the best at each charge that the defect held. A relaxation stops, often at its first step in the second functional, once it is predicted to gain under 4 meV more in the first or 8 meV in the second, and that gain is counted. One that runs out of steps may have up to 50 meV left. The size correction (after Kumagai and Oba) uses a static permittivity of 6.1 to 15.8 by axis.", "Only the nearest neighbours are listed, so longer bonds may be left out."], "caution": "The crystal's structure or ground state is in some doubt; see the notes after the results.", "structure": {"cell": {"a": 3.241, "c": 12.871}, "sites": [["Mo", "2c", 0, 0, 0.2375], ["Se", "2d", "1/3", "2/3", 0.3688], ["S", "2d", "1/3", "2/3", 0.1193]], "relaxed_in": "r²SCAN+rVV10", "starting_structure": "a calculated one from the Materials Project"}, "values": {"host_band_gap_eV": 1.29, "stable_charges": [0, -1], "transition_levels": [{"charges": "0/-1", "above_valence_band_eV": 0.65, "below_conduction_band_eV": 0.65}]}, "ground_state": {"method": "r²SCAN+rVV10", "program": "our DFT code", "energy_above_hull_meV_per_atom": 16, "magnetic_order": "none"}, "notes_on_the_results": {"notes": ["VASP then ran HSE06 on five of the defect's structures and on the perfect cell, with the atoms held. Those are the states that were stable in r²SCAN or might become so, and the hybrid hasn't tested any other charge. The valence-band top is the perfect cell's highest level, moved by r²SCAN's step from its k-point to the true top, and the gap of 1.3 eV is HSE06's by our DFT code.", "As the Fermi level rises through the gap, the defect's charge goes from 0 to −1. (0/−1) lies 0.65 eV above the valence-band top and 0.65 eV below the conduction-band bottom. No positive state was found to be stable in the gap (though the crossing (+1/0) lies only 0.09 eV inside the valence band).", "Counting from the valence-band top, the study from r²SCAN+rVV10's energies, in the same gap, has (0/−1) at 0.61 eV; (−1/−2) at 1.18 eV.", "At a charge of 0, it has 3 S at 2.37 to 2.85 Å, 2 Se at 2.52 Å and 2 Mo at 2.72 Å, where Mo had 3 S at 2.41 Å and 3 Se at 2.52 Å (of which 1 Se is now 3.34 Å away), and lies 0.7 Å off the site. At a charge of −1, with one unpaired electron and 65% of the atoms' spin on two Mo, it has 2 S at 2.37 Å, 2 Se at 2.54 Å and 2 Mo at 2.73 Å, where Mo had 3 S at 2.41 Å and 3 Se at 2.52 Å (of which 1 Se is now 3.24 Å away and 1 S is now 2.92 Å away), and lies 0.7 Å off the site.", "The remaining notes are on the crystal's structure and ground state.", "At its size, the gap in r²SCAN+rVV10 is typically 20 to 40% too narrow, by our tests, and can be under half the real one."]}, "run_times": {"this_property": ["Our DFT code, r²SCAN single point, 2 runs (6 atoms): 4 s (98 k-points) and 16 s (432 k-points) on 4 vCPUs.", "Our DFT code, r²SCAN single point with band energies, 4 runs (6 atoms, 225 k-points): from 3 s (bands at 21 k-points) to 8 s (bands at 31 k-points) on 4 vCPUs, summing to 25 s.", "Our DFT code, HSE06 single point with band energies (6 atoms, 225 k-points, bands at 3 k-points): 1.7 min on 16 vCPUs (Intel Xeon).", "Our DFT code, HSE06 single point (6 atoms, 225 k-points): 18 s on 16 vCPUs (AMD EPYC).", "Our DFT code, r²SCAN DFPT Γ-point phonons, permittivity and Born charges with their ground state (6 atoms, 225 k-points, further k-points of its own for the field's response): 49 s on 4 vCPUs (Intel Xeon 6975P-C).", "pydefect, finite-size charge corrections, 31 runs: 2 to 4 s each on 4 vCPUs, summing to 71 s.", "Its runs, timed or not, include those on the perfect crystal, and the semilocal search for the defect's structures."]}}